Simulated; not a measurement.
{"material": "amorphous As₁₉Se₈₁", "nominal_atomic_percent": {"As": 19.0, "Se": 81.0}, "how_its_cells_were_made": "A learned potential (a NEP) cooled 6 melts of about 100 atoms (starting temperature 1200 K) at 0.7 K/ps, under 0.3 GPa, and another, PET-MAD, annealed them. VASP, in r²SCAN+rVV10 without spin, then relaxed each glass's atoms and volume at 0 K. The melts were cooled under a load, which was chosen to bring six trial glasses near their measured densities. So fast a quench leaves more disorder than a real glass has, and the composition may really crystallise or unmix.", "cells": 6, "density": {"method": "The volume that VASP's r²SCAN+rVV10 gave after the learned potential's quench.", "known_error": "It was about 4% under the measured density in 32 chalcogenide glasses and films.", "g_per_cm3": 4.33}, "thermal_conductivity": {"method": "Calculated by the harmonic theory of Allen and Feldman, in r²SCAN+rVV10 without spin, by our plane-wave PAW DFT code. That relaxed each cell's atoms again at its volume, to 0.003 eV/Å, and found its force constants by perturbation theory, at 300 eV and Γ. They were interpolated to 4×4×4 wavevectors, with the long-ranged forces of the Born charges. Those forces are left out in cells 1 and 5, where the filled and empty levels at that k-point, which may be a defect's, lie within 0.5 eV, and the levels there are smeared by 0.05 eV. A mode's diffusivity sums its couplings to the others by the heat flux, and we gave that sum's delta function a Gaussian's standard deviation of 0.34 to 0.38 meV, which is four spacings of the lower half of the modes. The modes have Bose–Einstein statistics, and the structure is frozen at every temperature. Anharmonicity, the long free paths of sound waves, any electrons' heat and a film's interfaces are left out.", "known_error": "It usually reads low, and it failed its check on changes. For about 35 chalcogenide glasses and films at room temperature, it gave a median of about 0.75 of the measured value, and 0.6 to 1.15 for eight in ten. Most bulk selenides read about 0.7, as did Ge₂Sb₂Te₅, the best-measured film, while one laboratory's films and two Te-rich glasses mostly read high. It followed the changes among bulk Ge–Ga–Se glasses, but among like tellurides it did worse than assuming none. Other temperatures are unchecked, and many such glasses soften or crystallise below 600 K.", "numerical_tests": "In tests on about ten chalcogenide cells, another k-point moved the value at 300 K by up to 4%, and the recommended 500 eV by about 1% at most. Leaving out the Born charges' forces lowered it by 2 to 6%. VASP's force constants, with our own sum, gave 7% more in one cell. Twice the atoms moved GeSe₂'s by −1 ± 3%.", "cautions": ["Some of these results are doubtful; see the notes after them."], "at_300_k_w_per_m_k": 0.14, "its_standard_error_over_the_cells": 0.002, "by_cell_at_300_k_w_per_m_k": {"1": 0.138, "2": 0.145, "3": 0.144, "4": 0.133, "5": 0.147, "6": 0.135}, "thermal_diffusivity_at_300_k_mm2_per_s": 0.107, "by_temperature_w_per_m_k": {"100 K": 0.129, "150 K": 0.135, "200 K": 0.138, "250 K": 0.14, "300 K": 0.14, "400 K": 0.141, "500 K": 0.142, "600 K": 0.142}, "notes_on_the_results": {"cautions": ["In cells 5 and 6, some interpolated modes away from Γ are imaginary, and are left out."]}}, "minimum_thermal_conductivity": {"method": "Cahill and Pohl's formula, for comparison, with the speeds of sound from Voigt's averages of VASP's r²SCAN+rVV10 elastic constants. For those a learned potential proposed how the ions follow a strain.", "known_error": "It reads high. For about 35 chalcogenides, the value at 300 K was a median 1.3 times the measured one, and 1.1 to 2.1 for eight in ten. Such cells' Young's moduli average about 14% under the measured ones, so the speeds are probably a little low.", "longitudinal_and_transverse_speeds_km_per_s": [2.07, 1.08], "at_300_k_w_per_m_k": 0.24, "at_high_temperature_w_per_m_k": 0.24}, "thermodynamics": {"method": "Our harmonic sums over the same r²SCAN+rVV10 modes of our DFT code, at constant volume.", "known_error": "They weren't checked against measurements. They leave out anharmonicity, expansion, the glass transition and the configurational entropy.", "heat_capacity_j_per_g_k": {"100 K": 0.229, "150 K": 0.268, "200 K": 0.288, "250 K": 0.298, "300 K": 0.304, "400 K": 0.31, "500 K": 0.313, "600 K": 0.315}, "vibrational_entropy_at_300_k_j_per_k_and_mole_of_atoms": 43.8, "zero_point_energy_mev_per_atom": 24.9}, "vibrations": {"method": "Our sums over the same harmonic r²SCAN+rVV10 modes and Allen–Feldman diffusivities of our DFT code, with the cells pooled. A participation ratio is 1 where all atoms share a mode's energy equally.", "known_error": "They weren't checked against measurements. In four cells of various glasses, VASP's wavenumbers agreed within about 5 cm⁻¹ (root mean square). So small a cell describes the lowest band poorly, and overstates a localised mode's participation ratio.", "columns": ["per cent of the modes", "their mean diffusivity in mm²/s", "per cent of the conductivity at 300 K", "their mean participation ratio at Γ", "per cent of the infrared intensity at Γ, by the Born charges of cells 2, 3, 4 and 6"], "by_wavenumber_per_cm": {"0 to 20": [3.9, 0.385, 14.7, 0.46, 0.4], "20 to 40": [11.3, 0.248, 27.6, 0.51, 2.0], "40 to 60": [12.2, 0.178, 21.3, 0.48, 2.6], "60 to 80": [10.3, 0.127, 12.8, 0.45, 3.9], "80 to 100": [9.4, 0.099, 9.0, 0.4, 4.3], "100 to 120": [8.6, 0.07, 5.8, 0.33, 6.1], "120 to 140": [6.0, 0.037, 2.1, 0.22, 3.3], "140 to 160": [2.1, 0.008, 0.2, 0.08, 1.1], "160 to 180": [0.2, 0.001, 0.0, 0.04, 0.3], "180 to 200": [1.4, 0.008, 0.1, 0.05, 6.8], "200 to 220": [5.0, 0.018, 0.8, 0.11, 22.0], "220 to 240": [9.2, 0.028, 2.3, 0.19, 24.1], "240 to 260": [9.4, 0.023, 1.9, 0.18, 12.7], "260 to 280": [9.4, 0.018, 1.4, 0.16, 8.3], "280 to 300": [1.6, 0.005, 0.1, 0.06, 1.9], "300 to 320": [0.1, 0.0, 0.0, 0.02, 0.0]}}, "dielectric_response": {"method": "Perturbation theory in r²SCAN+rVV10 by our DFT code, on one shifted k-point, with the ions' part from the harmonic modes at Γ. One soft mode can dominate that part in a cell, so these are medians over cells 2, 3, 4 and 6.", "known_error": "These weren't checked against measurements, and defect levels in a quenched cell's gap can inflate them. In 99 chalcogenide cells the electronic constant was a median 6% above that of a method in VASP, and the static one 9%. In cells 3 and 4, the program warned that the k-points may be too few for this response.", "electronic_dielectric_constant": 8.05, "static_dielectric_constant": 11.1, "mean_born_charges_e": {"As": 1.72, "Se": -0.39}}, "run_times": ["r²SCAN+rVV10 relaxation, perturbation theory and Allen–Feldman sums in our DFT code, 2 runs (103 to 104 atoms): 763 to 1,148 s each on 16 vCPUs (AMD EPYC).", "r²SCAN+rVV10 relaxation, perturbation theory with a field and Allen–Feldman sums in our DFT code, 4 runs (97 to 103 atoms): 1,006 to 1,652 s each on 16 vCPUs (AMD EPYC)."]}